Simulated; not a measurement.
{"material": "amorphous Sn₄₃Ga₃₆Si₂₁ oxide", "family": "amorphous oxide semiconductors", "design": {"base": "Sn", "second": "Ga", "second_percent": 36, "third": "Si", "third_percent": 21, "fourth": null, "fourth_percent": 0}, "nominal_atomic_percent": {"Ga": 12.77, "O": 64.54, "Si": 7.45, "Sn": 15.25}, "method": "One cell of this glass, which learned potentials quenched from the melt and DFT then relaxed. One cell's values scatter about the glass's. Springs kept the hot anions from pairing. So fast a quench leaves more disorder than a real glass has, and the composition may really crystallise or unmix. VASP then calculated the cells in r²SCAN+rVV10 at one k-point, without spin. A cell counts as relaxed if no force is over 0.15 eV/Å. A learned potential proposes how the ions follow a strain or a field, and directions in which it slides are pinned. That can leave one cell's modulus a fifth too high. The moduli are Voigt's averages, an upper bound. Neighbours are counted within 1.32 times the cation's usual distance to its three nearest anions, and their means are over the cations. The mean bond length averages each kind of bond's median. The formation energy is from the elements' crystals and molecules, whose runs had their own cutoff and k-meshes, with no correction. The electrons' responses are plain r²SCAN's. The spectrum is of independent electrons on a finer mesh, with the empty bands raised by HSE06's shift. Tauc's line is fitted where α is 30,000 to 200,000 per cm, and no gap is given where it ends well below the cells' lowest transitions. The index is at 633 nm, from ε∞ in a finite field, with that spectrum's dispersion.", "check_against_measurements": {"summary": "Against measurements on dense films and bulk glasses of oxides and oxynitrides, this method's mean error, and its root-mean-square error in a change, were: density 1% low and 5% (45 cases); Young's modulus 18% low and 21% (29 cases); index 1% high and 3% (34 cases); dielectric constant κ 3% low and 37% (76 cases); Tauc gap 13% low and 23% (31 cases, and 1 with no value). Over amorphous materials of all sorts, they were 1% high and 2% for 50 bond lengths, and 1% high and 13% for 53 coordination numbers. No formation energy or thermal conductivity was compared.", "properties": {"density": {"bar": "met", "least_change_taken_as_resolved": "12%"}, "Young's modulus": {"bar": "missed, with an error in a change of 21% (23% among films), against a bar of 11% and 64% for predicting no change", "least_change_taken_as_resolved": "26%"}, "refractive index": {"bar": "missed, with an error in a change of 4.1% among films, against a bar of 3.5% and 19% for predicting no change", "least_change_taken_as_resolved": "7%"}, "dielectric constant κ": {"bar": "missed, with an error in a change of 37% (45% among films), against a bar of 15% and 90% for predicting no change", "least_change_taken_as_resolved": "57%"}, "mean bond length": {"bar": "missed, with an error in a change of 2.7% among films, against a bar of 2% and 22% for predicting no change", "least_change_taken_as_resolved": "4%"}, "mean coordination number": {"bar": "missed, with an error in a change of 13% (15% among films), against a bar of 10% and 69% for predicting no change", "least_change_taken_as_resolved": "17%"}}}, "atoms_in_the_cell": {"Ga": 12, "O": 62, "Si": 7, "Sn": 15}, "density_g_per_cm3": 5.281, "youngs_modulus_gpa": 90.21, "mean_coordination": 5.088, "mean_bond_length_angstrom": 1.94, "formation_energy_ev_per_atom": -2.029, "static_dielectric_constant": 12.1, "refractive_index": 1.902, "bulk_modulus_gpa": 68.474, "shear_modulus_gpa": 35.227, "electronic_dielectric_constant": 3.494, "hse06_gap_between_levels_at_gamma_ev": 2.89, "failures": [], "structure_from_the_learned_potential": {"cubic_cell_side_angstrom": 10.664, "positions_angstrom": {"Ga": [[1.883, 1.267, 8.073], [3.945, 9.189, 7.312], [9.399, 5.546, 2.784], [6.799, 7.553, 6.068], [0.131, 7.578, 0.582], [2.73, 6.123, 0.942], [6.911, 0.053, 8.525], [0.211, 1.832, 10.446], [7.717, 7.395, 1.393], [0.522, 4.04, 1.593], [6.682, 9.511, 2.966], [4.253, 2.529, 6.57]], "O": [[2.017, 7.86, 1.009], [8.084, 7.355, 7.931], [7.051, 0.591, 3.605], [2.864, 7.268, 7.763], [5.134, 5.128, 2.798], [3.939, 9.022, 9.358], [7.797, 5.552, 1.714], [9.113, 7.428, 2.949], [6.332, 7.594, 2.7], [3.25, 0.56, 0.537], [9.305, 1.082, 1.062], [9.033, 7.476, 10.587], [8.751, 5.05, 9.184], [4.922, 4.144, 5.854], [1.27, 0.69, 4.189], [2.591, 4.482, 7.047], [2.314, 10.185, 7.293], [7.669, 4.056, 6.837], [9.046, 2.33, 8.982], [7.235, 3.357, 3.26], [7.333, 3.386, 0.062], [1.318, 3.393, 4.462], [9.807, 3.68, 2.854], [4.582, 5.278, 8.538], [1.897, 5.701, 9.656], [2.658, 6.267, 5.236], [5.378, 7.463, 7.366], [5.243, 9.816, 1.912], [5.648, 10.137, 7.184], [10.236, 4.06, 6.734], [8.371, 6.593, 5.609], [0.036, 5.91, 1.449], [1.342, 8.458, 4.488], [0.297, 1.157, 6.921], [5.547, 6.519, 4.99], [5.263, 2.333, 1.653], [9.929, 9.222, 5.964], [10.604, 5.875, 4.427], [2.279, 4.631, 1.901], [7.011, 9.006, 4.919], [5.754, 1.852, 5.728], [4.448, 6.442, 0.54], [0.381, 6.388, 7.353], [2.783, 1.749, 5.915], [6.063, 1.079, 9.679], [3.744, 8.731, 5.5], [1.285, 2.781, 9.067], [7.979, 0.699, 7.142], [6.658, 7.556, 10.211], [1.22, 2.279, 1.341], [3.367, 2.135, 3.408], [0.875, 8.081, 9.421], [8.086, 9.599, 9.293], [1.045, 0.316, 9.618], [3.904, 3.699, 0.035], [3.72, 7.391, 3.246], [0.032, 9.415, 1.067], [3.682, 2.173, 8.261], [8.527, 2.188, 5.126], [10.05, 3.528, 0.185], [8.027, 9.36, 1.609], [9.599, 0.003, 3.276]], "Si": [[2.841, 7.789, 4.575], [9.458, 10.221, 1.711], [8.034, 8.023, 9.408], [8.713, 3.64, 9.936], [2.158, 2.018, 4.449], [1.468, 6.858, 8.518], [5.187, 6.644, 3.357]], "Sn": [[3.171, 2.679, 1.55], [8.997, 5.6, 7.331], [9.924, 7.739, 4.716], [9.298, 2.275, 7.009], [2.182, 9.572, 10.501], [2.94, 3.962, 9.027], [5.249, 0.582, 0.653], [4.843, 7.125, 9.434], [6.317, 4.098, 1.568], [1.117, 4.875, 5.718], [6.76, 3.504, 5.182], [4.15, 5.873, 6.619], [8.813, 1.887, 3.124], [0.95, 10.238, 5.758], [6.846, 0.211, 5.588]]}}, "structure_relaxed_by_dft": {"cubic_cell_side_angstrom": 10.617, "positions_angstrom": {"Ga": [[1.885, 1.267, 8.018], [3.928, 9.097, 7.258], [9.333, 5.504, 2.761], [6.79, 7.56, 6.143], [0.196, 7.475, 0.5], [2.959, 6.257, 1.494], [6.88, 0.051, 8.487], [0.165, 1.85, 10.37], [7.706, 7.368, 1.358], [0.562, 4.069, 1.572], [6.693, 9.45, 2.971], [4.241, 2.561, 6.597]], "O": [[2.078, 7.807, 0.975], [7.982, 7.334, 7.85], [7.032, 0.596, 3.568], [2.782, 7.284, 7.608], [5.166, 5.054, 2.915], [3.883, 8.934, 9.37], [7.75, 5.519, 1.666], [9.054, 7.401, 2.921], [6.337, 7.541, 2.726], [3.222, 0.539, 0.594], [9.307, 1.072, 1.003], [9.024, 7.423, 10.492], [8.69, 5.073, 9.106], [4.927, 4.172, 5.878], [1.35, 0.588, 4.164], [2.582, 4.444, 6.987], [2.303, 10.097, 7.267], [7.63, 4.032, 6.789], [9.005, 2.338, 8.936], [7.214, 3.342, 3.196], [7.239, 3.41, 10.601], [1.273, 3.278, 4.454], [9.791, 3.658, 2.84], [4.498, 5.304, 8.556], [1.732, 5.665, 9.449], [2.642, 6.204, 5.166], [5.308, 7.482, 7.397], [5.209, 9.715, 1.943], [5.598, 10.11, 7.143], [10.213, 4.035, 6.706], [8.298, 6.532, 5.542], [0.065, 5.9, 1.474], [1.301, 8.372, 4.414], [0.29, 1.127, 6.863], [5.505, 6.553, 5.04], [5.253, 2.313, 1.641], [9.858, 9.161, 5.934], [10.546, 5.815, 4.379], [2.321, 4.635, 2.054], [7.009, 8.975, 4.93], [5.712, 1.877, 5.674], [4.57, 6.304, 0.656], [0.3, 6.453, 7.195], [2.786, 1.722, 5.943], [6.021, 1.046, 9.664], [3.726, 8.691, 5.391], [1.203, 2.782, 8.979], [7.929, 0.714, 7.097], [6.635, 7.567, 10.176], [1.23, 2.315, 1.298], [3.403, 2.107, 3.434], [0.866, 8.084, 9.335], [8.105, 9.574, 9.223], [1.047, 0.334, 9.564], [3.833, 3.702, 0.062], [3.686, 7.246, 3.172], [0.078, 9.332, 1.041], [3.648, 2.195, 8.285], [8.503, 2.193, 5.082], [9.968, 3.564, 0.195], [8.01, 9.329, 1.573], [9.592, 0.013, 3.232]], "Si": [[2.795, 7.727, 4.528], [9.457, 10.17, 1.662], [8.01, 7.999, 9.344], [8.655, 3.665, 9.871], [2.183, 1.946, 4.458], [1.398, 6.858, 8.385], [5.237, 6.588, 3.416]], "Sn": [[3.17, 2.657, 1.581], [8.956, 5.568, 7.248], [9.861, 7.673, 4.689], [9.268, 2.261, 6.965], [2.138, 9.544, 10.463], [2.831, 3.989, 9.024], [5.219, 0.535, 0.688], [4.797, 7.086, 9.497], [6.251, 4.102, 1.512], [1.118, 4.81, 5.645], [6.723, 3.524, 5.116], [4.103, 5.876, 6.623], [8.798, 1.89, 3.094], [0.939, 10.15, 5.746], [6.791, 0.236, 5.551]]}}, "run_times": ["melt and quench on the learned potential PET-MAD-S 1.6 (with VASP's single points, to correct its pressure), 6 runs (96 to 101 atoms): 2,018 to 4,549 s each on 16 vCPUs (AMD EPYC, Intel Xeon).", "r²SCAN+rVV10 relaxation in VASP, 6 runs (96 to 101 atoms): 611 to 2,996 s each on 16 vCPUs (AMD EPYC, Intel Xeon).", "r²SCAN response to a field in VASP, 4 runs (96 to 101 atoms): 1,898 to 2,483 s each on 16 vCPUs (AMD EPYC).", "r²SCAN+rVV10 force constants in VASP, 4 runs (96 to 101 atoms): 1,352 to 1,745 s each on 16 vCPUs (AMD EPYC, Intel Xeon).", "r²SCAN+rVV10 elastic constants in VASP, 6 runs (96 to 101 atoms): 1,845 to 2,884 s each on 16 vCPUs (AMD EPYC, Intel Xeon).", "HSE06 levels in VASP, 4 runs (96 to 101 atoms): 262 to 314 s each on 16 vCPUs (AMD EPYC, Intel Xeon).", "r²SCAN optical spectrum in VASP, 4 runs (96 to 101 atoms): 1,517 to 2,414 s each on 16 vCPUs (AMD EPYC, Intel Xeon)."]}